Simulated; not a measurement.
{"title": "Nb dissolved in ZrB₂", "series": ["Guests in ZrB₂, between the sites", "Guests in ZrB₂, on the Zr site", "Nb in conducting borides, oxides and phosphides, between the sites", "Nb in conducting borides, oxides and phosphides, on a metal's site"], "method": "Plane-wave PAW DFT in our DFT code, in a neutral periodic cell of the ideal crystal, of fixed size, at 0 K, with no zero-point energy or spin–orbit coupling. The learned potential PET-OMat-S 1.0 proposed starting structures, and gives none of the values. r²SCAN relaxed them with quicker settings: a 2×2×2 k-mesh, a smearing of 0.2 eV, coarser grids, larger cores for a host's late metals, and plane waves that fade out around 390 eV. r²SCAN's energies are single points at those structures, on a 5×5×5 mesh (interpolated from a coarser one) with that cutoff at 390 eV and a search for lower electronic and magnetic states, and are extrapolated from a smearing of 0.1 eV to none. PBEsol, RPBE and optB86b-vdW gave single points on the coarse mesh, with spin only where r²SCAN has moments and with those structures stretched to each one's own lattice, and take r²SCAN's correction for the mesh.", "definitions": "A solution energy is that of putting one guest atom in the crystal, and is positive where that costs energy. The guest comes from body-centred cubic Nb. A removed host atom goes to a reservoir at either of two limits. Each is where the host meets that pure element (hexagonal close-packed Zr; α-rhombohedral B) or, if that comes first, where the other element's vacancies cost nothing. Each method has its own limits, which are named as in r²SCAN. These are outer bounds, which ignore antisites, the host's other compounds and any that the guest would form. A relaxation volume is by how much the defect would swell the crystal at a fixed shape (which the bulk modulus also assumes), from the cell's pressure. The strain energy is roughly what that swelling would take off the solution energy, and hasn't been taken off. A route's highest saddle includes the making of any vacancy, and so is its activation energy in equilibrium, along its easiest direction. Routes and sites that aren't listed aren't compared, and may be lower.", "known_errors": "These solution energies haven't been checked against measurements. Interstitials' barriers in compounds haven't been checked against measurements. In compounds, activation energies were on average 51% off the measured ones, and 9 of 10 were too high. That misses our mark for the values. In tests, a final mesh 1.6 times as dense moved 9 solution energies by 0.03 eV on average (0.9% of their size, and 0.06 eV at most). Cells of twice the size moved 15 solution energies by 0.05 eV on average (1.4% of their size, and 0.19 eV at most). VASP in our DFT code's place moved 9 solution energies by 0.01 eV on average (0.3% of their size, and 0.03 eV at most).", "doubts": ["Some of these results are doubtful; see the notes after them."], "host": {"name": "ZrB₂", "structure": "AlB₂ type", "space_group": "P6/mmm (191)", "r²SCAN lattice constants, Å": [3.168, 3.168, 3.551], "r²SCAN bulk modulus, GPa": 243, "supercell": "192 sites, at least 12.67 Å from their images", "formation energy, eV per atom": {"r²SCAN": -1.07, "PBEsol": -1.08, "RPBE": -1.0, "optB86b-vdW": -1.05}, "r²SCAN mean Bader charges, e": {"Zr": 1.65, "B": -0.83}, "r²SCAN chemical potentials, in eV from the pure elements'": {"Zr-rich": {"Zr": 0.0, "B": -1.6}, "B-rich": {"Zr": -3.2, "B": 0.0}}}, "sites": {"on the Zr site": {"solution energy, eV": {"against pure Zr": {"r²SCAN": 0.9, "PBEsol": 0.84, "RPBE": 0.81, "optB86b-vdW": 0.89}, "Zr-rich": {"r²SCAN": 0.9, "PBEsol": 0.84, "RPBE": 0.81, "optB86b-vdW": 0.89}, "B-rich": {"r²SCAN": -2.3, "PBEsol": -2.41, "RPBE": -2.18, "optB86b-vdW": -2.27}}, "agreement": "r²SCAN, PBEsol, RPBE and optB86b-vdW put its value against pure Zr from 0.81 to 0.90 eV, a spread of 10% of r²SCAN's value.", "in r²SCAN": {"guest's nearest atoms' distances, Å": {"B": [2.53, 2.53, 2.53, 2.53, 2.53, 2.53, 2.53, 2.53, 2.53, 2.53, 2.53, 2.53], "Zr": [3.16, 3.16, 3.16, 3.16, 3.16, 3.16]}, "guest's Bader charge, e": 1.35, "guest's Bader volume, Å³": 12.7, "guest's moment, μB": 0.0, "relaxation volume, Å³": -3.5, "those distances in the perfect crystal, Å": {"B": [2.55, 2.55, 2.55, 2.55, 2.55, 2.55, 2.55, 2.55, 2.55, 2.55, 2.55, 2.55], "Zr": [3.17, 3.17, 3.17, 3.17, 3.17, 3.17]}, "guest's distance from the site, Å": 0.0, "largest move of a host atom, Å": 0.02, "strain energy of the fixed cell, eV": 0.0, "atoms around the guest (x y z from it, Å)": "B 1.57 0.91 1.76; B 0.00 1.82 1.76; B 0.00 -1.82 1.76; B -1.57 -0.91 1.76; B 0.00 1.82 -1.76; B 1.57 0.91 -1.76; B 0.00 -1.82 -1.76; B -1.57 -0.91 -1.76; B 1.57 -0.91 1.76; B -1.57 0.91 1.76; B 1.57 -0.91 -1.76; B -1.57 0.91 -1.76; Zr 3.16 0.00 0.00; Zr 1.58 -2.74 0.00; Zr -1.58 2.74 0.00; Zr -3.16 0.00 0.00; Zr 1.58 2.74 0.00; Zr -1.58 -2.74 0.00"}}, "added, as an interstitial": {"solution energy, eV": {"r²SCAN": 13.27, "PBEsol": 13.36, "RPBE": 12.79, "optB86b-vdW": 13.06}, "agreement": "r²SCAN, PBEsol, RPBE and optB86b-vdW put it from 12.79 to 13.36 eV, a spread of 4% of r²SCAN's value.", "in r²SCAN": {"form": "The guest is on a site of B, 0.48 Å from its centre. Empty or shared site: B (2.8 Å from the guest). An atom of B (2.3 Å from the guest) lies off the sites, 1.52 Å from an atom of B. An atom of B (3.3 Å from the guest) lies off the sites, 1.52 Å from an atom of B.", "guest's nearest atoms' distances, Å": {"B": [2.02, 2.25, 2.27, 2.27], "Zr": [2.52, 2.61]}, "guest's moment, μB": 0.0, "relaxation volume, Å³": 32.4, "atoms around the guest (x y z from it, Å)": "B -1.73 0.85 0.59; B 2.11 0.73 0.19; B -2.18 -0.61 -0.17; B 0.39 -2.23 0.15; Zr 0.49 1.69 -1.80; Zr -1.13 -1.40 -1.89; Zr 0.36 1.63 2.09; Zr -1.27 -1.20 2.07; B -1.23 2.50 0.23; Zr 2.00 -1.19 -1.60; Zr 1.94 -1.16 1.95; B 1.98 2.51 0.19; B -3.23 0.24 0.52; B -1.18 -3.12 0.16; B 0.37 3.38 0.19; B 0.42 -0.26 -3.43", "strain energy of the fixed cell, eV": 0.4}}}, "compared": {"Zr-rich": {"lowest of these sites": {"r²SCAN": "Zr site", "PBEsol": "Zr site", "RPBE": "Zr site", "optB86b-vdW": "Zr site"}, "each route's highest saddle over the guest on its lowest site, eV": {"as an interstitial": {"r²SCAN": 13.77, "PBEsol": 13.79, "RPBE": 13.36, "optB86b-vdW": 13.54}, "by Zr vacancies": {"r²SCAN": 11.56, "PBEsol": 12.26, "RPBE": 11.18, "optB86b-vdW": 11.71}}, "lowest of these routes": {"r²SCAN": "by Zr vacancies", "PBEsol": "by Zr vacancies", "RPBE": "by Zr vacancies", "optB86b-vdW": "by Zr vacancies"}}, "B-rich": {"lowest of these sites": {"r²SCAN": "Zr site", "PBEsol": "Zr site", "RPBE": "Zr site", "optB86b-vdW": "Zr site"}, "each route's highest saddle over the guest on its lowest site, eV": {"as an interstitial": {"r²SCAN": 16.97, "PBEsol": 17.04, "RPBE": 16.35, "optB86b-vdW": 16.7}, "by Zr vacancies": {"r²SCAN": 8.36, "PBEsol": 9.02, "RPBE": 8.2, "optB86b-vdW": 8.55}}, "lowest of these routes": {"r²SCAN": "by Zr vacancies", "PBEsol": "by Zr vacancies", "RPBE": "by Zr vacancies", "optB86b-vdW": "by Zr vacancies"}}}, "notes_on_the_results": {"doubts": ["The route as an interstitial has doubts, which its own record lists.", "The route by Zr vacancies has doubts, which its own record lists."]}, "run_times": ["r²SCAN relaxation of the perfect supercell, in our DFT code (192 atoms): 78 s on 16 vCPUs (AMD EPYC).", "r²SCAN single points at the full cutoff, on the fine mesh with a search for lower electronic states, and on the coarse mesh, in our DFT code (192 atoms): 706 s on 16 vCPUs (Intel Xeon).", "single points in PBEsol, RPBE, optB86b-vdW, in our DFT code (192 atoms): 275 s on 8 vCPUs (AMD EPYC).", "relaxations of a reference crystal or molecule in each functional, in our DFT code, 8 runs (1 to 36 atoms): 5 to 49 s each on 8 vCPUs (AMD EPYC).", "a search for single sites' forms with the learned potential PET-OMat-S 1.0, which only proposes structures (192 atoms): 103 s on 4 vCPUs (Intel Xeon).", "r²SCAN relaxations of one site, in our DFT code (192 atoms): 292 s on 8 vCPUs (AMD EPYC 9755).", "r²SCAN single points at the full cutoff, on the fine mesh with a search for lower electronic states, and on the coarse mesh, in our DFT code, 6 runs (192 to 193 atoms): 30 to 36 s each on one H100.", "single points in PBEsol, RPBE, optB86b-vdW, in our DFT code, 2 runs (192 to 193 atoms): 11 to 31 s each on one H100.", "a search for forms and paths with the learned potential PET-OMat-S 1.0, which only proposes structures (193 atoms): 4,882 s on 8 vCPUs (AMD EPYC).", "a stretch of the search for the lowest path, which is many r²SCAN relaxations and elastic bands, in our DFT code (193 atoms): 907 s on one H100."]}